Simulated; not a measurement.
{"formula": "YFe2O4", "space_group": "P-1", "property": "orbital make-up of the electronic states", "method": {"name": "r²SCAN+U (U = 2.5 eV on Fe), with Löwdin's projections of the states", "program": "our DFT code", "known_error": "In our tests on eleven compounds of Cr to Ni, VASP's U, which acts on other orbitals than our DFT code's, gave the d states 1 to 9 points more of the valence edge, in one made the lowest empty state another band's, and moved the d states' centre up by up to 0.4 eV and the anion's p down by up to 0.6 in the five where those were compared, while another choice of orbitals often changes a share by 10 to 60% of itself."}, "notes": ["Our DFT code projects the states on free atoms' orbitals, made orthogonal by Löwdin's method, and our own script averages over energy, so counts and shares are approximate.", "A shell's centre is the mean energy of the middle 80% of its filled states, over all its element's atoms, and its marks are the means around their 10% and 90% points. Its count includes its share of the bonds, so a formally empty shell has one too.", "What a shell has below the lowest energy that is counted, as in the 2s bands of N, O and F, is left out, so its count can be short.", "Energies are from the valence-band top, and states are counted down to −12 eV. A shell may have gaps between its marks, so its centre is a mean and needn't be a level. Weight in a distant band can pull a mark far out, and the centre too.", "The U lowers the filled states of the shell that it acts on and raises the empty ones, so these figures depend on its size.", "The shares of the highest filled and the lowest empty state are means over any states that are degenerate with them. Those within 0.3 eV can differ, since a flatter band nearby can outweigh that state.", "The rest of the states lies in shells that aren't named, such as most elements' outer s, or in no orbital, as between the atoms. Most metals' empty p shells aren't projected on, so their neighbours' counts and shares take in part of that weight.", "The d shell of Y is wide enough to take in part of the neighbours' states, so its weight in the filled states can be too high.", "The remaining notes are on the crystal's structure and ground state.", "In our tests on oxides, the gap in r²SCAN with a U missed measured ones by 0.5 eV on average, and was about as often too wide as too narrow.", "r²SCAN+U can choose the wrong magnetic order, or give one to a crystal that really has none."], "caution": "The crystal's structure or ground state is in some doubt; see the notes after the results.", "structure": {"cell": {"a": 3.469, "b": 6.06, "c": 8.696, "alpha": 104.58, "beta": 89.83, "gamma": 90.34}, "sites": [["Y", "1a", 0, 0, 0], ["Y", "1e", 0.5, 0.5, 0], ["Fe", "2i", 0.0061, 0.2118, 0.6383], ["Fe", "2i", 0.5011, 0.71, 0.6431], ["O", "2i", 0.0004, 0.7122, 0.1302], ["O", "2i", 0.0132, 0.881, 0.6086], ["O", "2i", 0.4997, 0.7869, 0.8797], ["O", "2i", 0.4963, 0.6407, 0.3787]], "relaxed_in": "r²SCAN+U (U = 2.5 eV on Fe)", "starting_structure": "a calculated one from the Materials Project"}, "values": {"filled_shells": {"Y 4d": {"electrons_per_atom": 1.2, "centre_eV": -4.21, "lower_mark_eV": -5.7, "upper_mark_eV": -2.6}, "Fe 3d": {"electrons_per_atom": 5.9, "centre_eV": -5.16, "lower_mark_eV": -7.9, "upper_mark_eV": -1.2}, "O 2p": {"electrons_per_atom": 5.1, "centre_eV": -3.94, "lower_mark_eV": -6.2, "upper_mark_eV": -2.1}}, "shares_within_0.3_eV_of_the_valence_band_top_percent": {"Fe 3d": 87, "O 2p": 11, "Y 4d": 1, "the rest": 2}, "shares_within_0.3_eV_of_the_conduction_band_bottom_percent": {"Fe 3d": 88, "O 2p": 9, "Y 4d": 1, "the rest": 3}, "shares_of_the_highest_filled_state_percent": {"Fe 3d": 86, "O 2p": 12, "the rest": 1}, "shares_of_the_lowest_empty_state_percent": {"Fe 3d": 88, "O 2p": 8, "Y 4d": 1, "the rest": 3}}, "ground_state": {"method": "r²SCAN+U", "program": "our DFT code", "energy_above_hull_meV_per_atom": 39, "magnetic_order": "antiferromagnetic"}, "notes_on_the_results": {"notes": ["The remaining notes are on the crystal's structure and ground state.", "The crystal's structure is within 0.1 Å of space group P2/m.", "The lowest calculated mixture of competing phases rests on the fitted energy of Fe, with which that metal's compounds are usually off by 0.1 eV for each of its atoms, and seldom by over 0.3. Alloys and other metal-rich compounds of Fe are left out in r²SCAN+U, and one of them might lower the mixture.", "The electrons with a U may settle in several states, and this is the lowest that a search found in this cell."]}, "run_times": {"this_property": ["Our DFT code, r²SCAN+U single point with density of states (28 atoms, 60 k-points, 630-point k-mesh for the density of states, spin-polarised): 2.3 min on 16 vCPUs (AMD EPYC)."]}}